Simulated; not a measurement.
{"series": "A free film of HfO2 with faces that come from the fluorite cube's {111}, 8 layers of cations thick, at its crystal's own lattice, with 4 × (H2O taken up) on each face of the cell", "what_changes": "the phase and its face", "about": "These values are gathered from the members' own records, and the series may have further members that aren't given here. A pair of members is compared in the methods that have both. The methods disagree on it if two put it in opposite orders, each by more than any stated margin, and it's otherwise too close to tell if one is within that margin. Signs are counted likewise. A percentage is null where the mean size is within the margin. Agreement between methods doesn't show that they're right.", "quantities": [{"quantity": "the mean surface energy of its two faces, against free H2O at 0 K, in J/m²", "methods_and_checks": ["Single points, in VASP unless another code is named, on r²SCAN+rVV10 structures that the learned potential PET-MAD searched, at 0 K with static nuclei. One-shot HSE06 is HSE06's energy and levels on r²SCAN+rVV10's orbitals, without self-consistency. r²SCAN+rVV10's adsorption energies of water, with no vibrations, against 10 heats measured on oxides' powders: 39% off on average (our mark is 25%), and 10 are too large in size; the changes between them are 59% off (mark 50%), and 26 of 33 go the right way. This missed our marks. r²SCAN+rVV10's adsorption energies of water and ammonia, with no vibrations, against 6 from thermal desorption off single faces of TiO2 and MgO: 24% off on average (our mark is 25%), and 5 are too large in size; the changes between them are 40% off (mark 50%), and 6 of 6 go the right way. This met our marks. r²SCAN+rVV10's surface energies with water, against 7 measured on powders: 62% off on average (our mark is 25%), and 0 are too large in size; the changes between them are 92% off (mark 50%), and 13 of 17 go the right way. This missed our marks. A search with twice the effort, from another seed, found a lower form, by over 0.02 J/m², in 3 of 34 films with an ending or moved ions that keep their phase. The largest gain was 0.09 J/m², or 8% of their mean surface energy. The records give the forms so found, but a film with no such start may have missed as much."], "members": [{"member": "monoclinic (P2₁/c), (-111)", "note": "Some of its molecules are on no cation, and its levels depend on how those are turned, so they aren't compared.", "r²SCAN+rVV10": -0.398, "r²SCAN": -0.428, "PBEsol": -0.525, "LDA": -0.85, "one-shot HSE06": -0.306}, {"member": "monoclinic (P2₁/c), (111)", "r²SCAN+rVV10": -0.156, "r²SCAN": -0.192, "PBEsol": -0.239, "LDA": -0.533, "one-shot HSE06": -0.066}, {"member": "polar orthorhombic (Pca2₁), (111)", "note": "Its faces have over 11 μC/cm² of uncancelled charge. Some of its molecules are on no cation, and its levels depend on how those are turned, so they aren't compared."}, {"member": "tetragonal (P4₂/nmc), (101)", "note": "A film that we count as having left this phase is 0.17 J/m² lower in r²SCAN+rVV10. Any faces with which it leaves its phase are passed over, so its faces needn't be those that it has at other thicknesses.", "r²SCAN+rVV10": -0.279, "r²SCAN": -0.317, "PBEsol": -0.341, "LDA": -0.666, "one-shot HSE06": -0.175}], "agreement": {"margin": 0.02, "all methods": {"on_each_member's_sign": {"agree": 3, "disagree": 0}, "on_each_pair's_order": {"agree": 3, "disagree": 0}}, "r²SCAN against r²SCAN+rVV10": {"on_each_member's_sign": {"agree": 3, "disagree": 0}, "on_each_pair's_order": {"agree": 3, "disagree": 0}, "mean_difference": -0.0347, "mean_absolute_difference_as_percent_of_the_mean_size": 12.5, "mean_absolute_difference_in_changes_between_members_as_percent_of_their_mean_size": 3.3}, "PBEsol against r²SCAN+rVV10": {"on_each_member's_sign": {"agree": 3, "disagree": 0}, "on_each_pair's_order": {"agree": 3, "disagree": 0}, "mean_difference": -0.0907, "mean_absolute_difference_as_percent_of_the_mean_size": 32.7, "mean_absolute_difference_in_changes_between_members_as_percent_of_their_mean_size": 26.9}, "LDA against r²SCAN+rVV10": {"on_each_member's_sign": {"agree": 3, "disagree": 0}, "on_each_pair's_order": {"agree": 3, "disagree": 0}, "mean_difference": -0.405, "mean_absolute_difference_as_percent_of_the_mean_size": 146.0, "mean_absolute_difference_in_changes_between_members_as_percent_of_their_mean_size": 31.0}, "one-shot HSE06 against r²SCAN+rVV10": {"on_each_member's_sign": {"agree": 3, "disagree": 0}, "on_each_pair's_order": {"agree": 3, "disagree": 0}, "mean_difference": 0.0953, "mean_absolute_difference_as_percent_of_the_mean_size": 34.3, "mean_absolute_difference_in_changes_between_members_as_percent_of_their_mean_size": 5.8}}}, {"quantity": "the film's energy over the compound's usual crystal, against free H2O at 0 K, in meV per cation", "methods_and_checks": ["Single points, in VASP unless another code is named, on r²SCAN+rVV10 structures that the learned potential PET-MAD searched, at 0 K with static nuclei. One-shot HSE06 is HSE06's energy and levels on r²SCAN+rVV10's orbitals, without self-consistency. r²SCAN+rVV10's adsorption energies of water, with no vibrations, against 10 heats measured on oxides' powders: 39% off on average (our mark is 25%), and 10 are too large in size; the changes between them are 59% off (mark 50%), and 26 of 33 go the right way. This missed our marks. r²SCAN+rVV10's adsorption energies of water and ammonia, with no vibrations, against 6 from thermal desorption off single faces of TiO2 and MgO: 24% off on average (our mark is 25%), and 5 are too large in size; the changes between them are 40% off (mark 50%), and 6 of 6 go the right way. This met our marks. r²SCAN+rVV10's surface energies with water, against 7 measured on powders: 62% off on average (our mark is 25%), and 0 are too large in size; the changes between them are 92% off (mark 50%), and 13 of 17 go the right way. This missed our marks. A search with twice the effort, from another seed, found a lower form, by over 0.02 J/m², in 3 of 34 films with an ending or moved ions that keep their phase. The largest gain was 0.09 J/m², or 8% of their mean surface energy. The records give the forms so found, but a film with no such start may have missed as much."], "members": [{"member": "monoclinic (P2₁/c), (-111)", "note": "Some of its molecules are on no cation, and its levels depend on how those are turned, so they aren't compared.", "r²SCAN+rVV10": -67.6, "r²SCAN": -72.8, "PBEsol": -89.2, "LDA": -144.5, "one-shot HSE06": -52.0}, {"member": "monoclinic (P2₁/c), (111)", "r²SCAN+rVV10": -29.5, "r²SCAN": -36.4, "PBEsol": -45.4, "LDA": -101.1, "one-shot HSE06": -12.5}, {"member": "polar orthorhombic (Pca2₁), (111)", "note": "Its faces have over 11 μC/cm² of uncancelled charge. Some of its molecules are on no cation, and its levels depend on how those are turned, so they aren't compared.", "r²SCAN+rVV10": 39.9, "r²SCAN": 46.5, "PBEsol": 33.8, "LDA": -32.8, "one-shot HSE06": 73.7}, {"member": "tetragonal (P4₂/nmc), (101)", "note": "A film that we count as having left this phase is 0.17 J/m² lower in r²SCAN+rVV10. Any faces with which it leaves its phase are passed over, so its faces needn't be those that it has at other thicknesses.", "r²SCAN+rVV10": 79.1, "r²SCAN": 92.2, "PBEsol": 75.3, "LDA": -1.6, "one-shot HSE06": 125.0}], "agreement": {"margin": 3.0, "all methods": {"on_each_member's_sign": {"agree": 2, "disagree": 1, "too_close_to_tell": 1}, "on_each_pair's_order": {"agree": 6, "disagree": 0}}, "r²SCAN against r²SCAN+rVV10": {"on_each_member's_sign": {"agree": 4, "disagree": 0}, "on_each_pair's_order": {"agree": 6, "disagree": 0}, "mean_difference": 1.9, "mean_absolute_difference_as_percent_of_the_mean_size": 14.7, "mean_absolute_difference_in_changes_between_members_as_percent_of_their_mean_size": 14.1}, "PBEsol against r²SCAN+rVV10": {"on_each_member's_sign": {"agree": 4, "disagree": 0}, "on_each_pair's_order": {"agree": 6, "disagree": 0}, "mean_difference": -11.9, "mean_absolute_difference_as_percent_of_the_mean_size": 21.9, "mean_absolute_difference_in_changes_between_members_as_percent_of_their_mean_size": 12.4}, "LDA against r²SCAN+rVV10": {"on_each_member's_sign": {"agree": 2, "disagree": 1, "too_close_to_tell": 1}, "on_each_pair's_order": {"agree": 6, "disagree": 0}, "mean_difference": -75.5, "mean_absolute_difference_as_percent_of_the_mean_size": 139.7, "mean_absolute_difference_in_changes_between_members_as_percent_of_their_mean_size": 6.2}, "one-shot HSE06 against r²SCAN+rVV10": {"on_each_member's_sign": {"agree": 4, "disagree": 0}, "on_each_pair's_order": {"agree": 6, "disagree": 0}, "mean_difference": 28.1, "mean_absolute_difference_as_percent_of_the_mean_size": 52.0, "mean_absolute_difference_in_changes_between_members_as_percent_of_their_mean_size": 21.1}}}, {"quantity": "the film's gap, in eV", "methods_and_checks": ["Single points, in VASP unless another code is named, on r²SCAN+rVV10 structures that the learned potential PET-MAD searched, at 0 K with static nuclei. One-shot HSE06 is HSE06's energy and levels on r²SCAN+rVV10's orbitals, without self-consistency. The crystals' ionisation energies in HSE06, one-shot or self-consistent, against 9 from photoemission on oxides and GaN: 7% off on average (our mark is 10%), and 3 are too large in size; the changes between them are 71% off (mark 50%), and 24 of 27 go the right way. This missed our marks. A search with twice the effort, from another seed, found a lower form, by over 0.02 J/m², in 3 of 34 films with an ending or moved ions that keep their phase. The largest gain was 0.09 J/m², or 8% of their mean surface energy. The records give the forms so found, but a film with no such start may have missed as much. With hydrogen on the faces, the levels depend on which of several nearly tied arrangements is lowest. In 33 of our first 94 watered films with several forms, those within 0.1 eV of each other differed by over 0.5 eV in the vacuum's step, and by up to 1.9 eV, or 30% of an ionisation energy. One-shot gaps are wider than self-consistent ones by 10% in TiO2, 32% in CeO2, and within 5% of them in our other compounds that had both."], "members": [{"member": "monoclinic (P2₁/c), (-111)", "note": "Some of its molecules are on no cation, and its levels depend on how those are turned, so they aren't compared."}, {"member": "monoclinic (P2₁/c), (111)", "r²SCAN+rVV10": 4.62, "one-shot HSE06": 5.82}, {"member": "polar orthorhombic (Pca2₁), (111)", "note": "Its faces have over 11 μC/cm² of uncancelled charge. Some of its molecules are on no cation, and its levels depend on how those are turned, so they aren't compared."}, {"member": "tetragonal (P4₂/nmc), (101)", "note": "A film that we count as having left this phase is 0.17 J/m² lower in r²SCAN+rVV10. Any faces with which it leaves its phase are passed over, so its faces needn't be those that it has at other thicknesses.", "r²SCAN+rVV10": 4.7, "one-shot HSE06": 5.47}], "agreement": {"margin": 0.05, "one-shot HSE06 against r²SCAN+rVV10": {"on_each_member's_sign": {"agree": 2, "disagree": 0}, "on_each_pair's_order": {"agree": 0, "disagree": 1}, "mean_difference": 0.985, "mean_absolute_difference_as_percent_of_the_mean_size": 21.1, "mean_absolute_difference_in_changes_between_members_as_percent_of_their_mean_size": 537.5}}}, {"quantity": "the crystal's ionisation energy through the film's faces, as their mean, in eV", "methods_and_checks": ["Single points, in VASP unless another code is named, on r²SCAN+rVV10 structures that the learned potential PET-MAD searched, at 0 K with static nuclei. One-shot HSE06 is HSE06's energy and levels on r²SCAN+rVV10's orbitals, without self-consistency. The crystals' ionisation energies in HSE06, one-shot or self-consistent, against 9 from photoemission on oxides and GaN: 7% off on average (our mark is 10%), and 3 are too large in size; the changes between them are 71% off (mark 50%), and 24 of 27 go the right way. This missed our marks. A search with twice the effort, from another seed, found a lower form, by over 0.02 J/m², in 3 of 34 films with an ending or moved ions that keep their phase. The largest gain was 0.09 J/m², or 8% of their mean surface energy. The records give the forms so found, but a film with no such start may have missed as much. With hydrogen on the faces, the levels depend on which of several nearly tied arrangements is lowest. In 33 of our first 94 watered films with several forms, those within 0.1 eV of each other differed by over 0.5 eV in the vacuum's step, and by up to 1.9 eV, or 30% of an ionisation energy. One-shot gaps are wider than self-consistent ones by 10% in TiO2, 32% in CeO2, and within 5% of them in our other compounds that had both."], "members": [{"member": "monoclinic (P2₁/c), (-111)", "note": "Some of its molecules are on no cation, and its levels depend on how those are turned, so they aren't compared."}, {"member": "monoclinic (P2₁/c), (111)", "r²SCAN+rVV10": 6.32, "one-shot HSE06": 7.05}, {"member": "polar orthorhombic (Pca2₁), (111)", "note": "Its faces have over 11 μC/cm² of uncancelled charge. Some of its molecules are on no cation, and its levels depend on how those are turned, so they aren't compared."}, {"member": "tetragonal (P4₂/nmc), (101)", "note": "A film that we count as having left this phase is 0.17 J/m² lower in r²SCAN+rVV10. Any faces with which it leaves its phase are passed over, so its faces needn't be those that it has at other thicknesses.", "r²SCAN+rVV10": 5.69, "one-shot HSE06": 6.4}], "agreement": {"margin": 0.05, "one-shot HSE06 against r²SCAN+rVV10": {"on_each_member's_sign": {"agree": 2, "disagree": 0}, "on_each_pair's_order": {"agree": 1, "disagree": 0}, "mean_difference": 0.72, "mean_absolute_difference_as_percent_of_the_mean_size": 12.0, "mean_absolute_difference_in_changes_between_members_as_percent_of_their_mean_size": 3.2}}}, {"quantity": "the energy of the change from the bare film, against free H2O at 0 K, in eV for each (H2O taken up)", "methods_and_checks": ["Single points, in VASP unless another code is named, on r²SCAN+rVV10 structures that the learned potential PET-MAD searched, at 0 K with static nuclei. One-shot HSE06 is HSE06's energy and levels on r²SCAN+rVV10's orbitals, without self-consistency. r²SCAN+rVV10's adsorption energies of water, with no vibrations, against 10 heats measured on oxides' powders: 39% off on average (our mark is 25%), and 10 are too large in size; the changes between them are 59% off (mark 50%), and 26 of 33 go the right way. This missed our marks. r²SCAN+rVV10's adsorption energies of water and ammonia, with no vibrations, against 6 from thermal desorption off single faces of TiO2 and MgO: 24% off on average (our mark is 25%), and 5 are too large in size; the changes between them are 40% off (mark 50%), and 6 of 6 go the right way. This met our marks. r²SCAN+rVV10's surface energies with water, against 7 measured on powders: 62% off on average (our mark is 25%), and 0 are too large in size; the changes between them are 92% off (mark 50%), and 13 of 17 go the right way. This missed our marks. A search with twice the effort, from another seed, found a lower form, by over 0.02 J/m², in 3 of 34 films with an ending or moved ions that keep their phase. The largest gain was 0.09 J/m², or 8% of their mean surface energy. The records give the forms so found, but a film with no such start may have missed as much."], "members": [{"member": "monoclinic (P2₁/c), (-111)", "note": "Some of its molecules are on no cation, and its levels depend on how those are turned, so they aren't compared.", "r²SCAN+rVV10": -1.293, "r²SCAN": -1.148, "PBEsol": -1.156, "LDA": -1.526, "one-shot HSE06": -0.975}, {"member": "monoclinic (P2₁/c), (111)", "r²SCAN+rVV10": -1.43, "r²SCAN": -1.272, "PBEsol": -1.244, "LDA": -1.652, "one-shot HSE06": -1.074}, {"member": "polar orthorhombic (Pca2₁), (111)", "note": "Its faces have over 11 μC/cm² of uncancelled charge. Some of its molecules are on no cation, and its levels depend on how those are turned, so they aren't compared.", "r²SCAN+rVV10": -1.338, "r²SCAN": -1.189, "PBEsol": -1.178, "LDA": -1.577, "one-shot HSE06": -1.011}, {"member": "tetragonal (P4₂/nmc), (101)", "note": "A film that we count as having left this phase is 0.17 J/m² lower in r²SCAN+rVV10. Any faces with which it leaves its phase are passed over, so its faces needn't be those that it has at other thicknesses.", "r²SCAN+rVV10": -1.282, "r²SCAN": -1.14, "PBEsol": -1.104, "LDA": -1.491, "one-shot HSE06": -0.96}], "agreement": {"margin": 0.03, "all methods": {"on_each_member's_sign": {"agree": 4, "disagree": 0}, "on_each_pair's_order": {"agree": 4, "disagree": 0, "too_close_to_tell": 2}}, "r²SCAN against r²SCAN+rVV10": {"on_each_member's_sign": {"agree": 4, "disagree": 0}, "on_each_pair's_order": {"agree": 5, "disagree": 0, "too_close_to_tell": 1}, "mean_difference": 0.149, "mean_absolute_difference_as_percent_of_the_mean_size": 11.1, "mean_absolute_difference_in_changes_between_members_as_percent_of_their_mean_size": 10.6}, "PBEsol against r²SCAN+rVV10": {"on_each_member's_sign": {"agree": 4, "disagree": 0}, "on_each_pair's_order": {"agree": 4, "disagree": 0, "too_close_to_tell": 2}, "mean_difference": 0.165, "mean_absolute_difference_as_percent_of_the_mean_size": 12.4, "mean_absolute_difference_in_changes_between_members_as_percent_of_their_mean_size": 33.7}, "LDA against r²SCAN+rVV10": {"on_each_member's_sign": {"agree": 4, "disagree": 0}, "on_each_pair's_order": {"agree": 5, "disagree": 0, "too_close_to_tell": 1}, "mean_difference": -0.226, "mean_absolute_difference_as_percent_of_the_mean_size": 16.9, "mean_absolute_difference_in_changes_between_members_as_percent_of_their_mean_size": 20.7}, "one-shot HSE06 against r²SCAN+rVV10": {"on_each_member's_sign": {"agree": 4, "disagree": 0}, "on_each_pair's_order": {"agree": 5, "disagree": 0, "too_close_to_tell": 1}, "mean_difference": 0.331, "mean_absolute_difference_as_percent_of_the_mean_size": 24.8, "mean_absolute_difference_in_changes_between_members_as_percent_of_their_mean_size": 24.3}}}, {"quantity": "the mean surface stress, in N/m", "methods_and_checks": ["Single points, in VASP unless another code is named, on r²SCAN+rVV10 structures that the learned potential PET-MAD searched, at 0 K with static nuclei. One-shot HSE06 is HSE06's energy and levels on r²SCAN+rVV10's orbitals, without self-consistency. It hasn't been checked against measurements. A search with twice the effort, from another seed, found a lower form, by over 0.02 J/m², in 3 of 34 films with an ending or moved ions that keep their phase. The largest gain was 0.09 J/m², or 8% of their mean surface energy. The records give the forms so found, but a film with no such start may have missed as much."], "members": [{"member": "monoclinic (P2₁/c), (-111)", "note": "Some of its molecules are on no cation, and its levels depend on how those are turned, so they aren't compared.", "r²SCAN+rVV10": 1.46}, {"member": "monoclinic (P2₁/c), (111)", "r²SCAN+rVV10": 0.37}, {"member": "polar orthorhombic (Pca2₁), (111)", "note": "Its faces have over 11 μC/cm² of uncancelled charge. Some of its molecules are on no cation, and its levels depend on how those are turned, so they aren't compared."}, {"member": "tetragonal (P4₂/nmc), (101)", "note": "A film that we count as having left this phase is 0.17 J/m² lower in r²SCAN+rVV10. Any faces with which it leaves its phase are passed over, so its faces needn't be those that it has at other thicknesses.", "r²SCAN+rVV10": -0.14}]}]}